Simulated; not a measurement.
{"material": "amorphous Si₆₂Ca₂₃B₁₅ oxide", "nominal_atomic_percent": {"B": 5.57, "Ca": 8.53, "O": 62.89, "Si": 23.01}, "how_its_cells_were_made": "The learned potential PET-MAD-S 1.6 cooled 6 melts of about 100 atoms (starting temperature 4200 to 4500 K) at 110 to 120 K/ps, with its pressure corrected to DFT's, to 45% of their starting temperature, and then to 300 K in a few ps. VASP, in r²SCAN+rVV10 without spin, then relaxed each glass's atoms and volume at 0 K. Springs kept the hot anions from pairing. So fast a quench leaves more disorder than a real glass has, and the composition may really crystallise or unmix.", "caution": "Some of these results are doubtful; see the notes after them.", "cell": "Number 2 of 6. One cell's values scatter about the glass's.", "atoms_in_the_cell": {"B": 6, "Ca": 9, "O": 64, "Si": 23}, "structure": {"method": "A learned potential's quench, last relaxed in r²SCAN+rVV10 by our DFT code.", "cubic_cell_side_angstrom": 11.176, "positions_angstrom": {"B": [[2.25, 5.18, 8.14], [3.44, 9.92, 1.59], [7.02, 4.62, 2.38], [6.78, 9.76, 1.13], [6.42, 7.97, 6.44], [4.58, 4.87, 1.39]], "Ca": [[5.37, 7.76, 2.73], [8.94, 11.11, 6.63], [1.36, 8.11, 1.09], [1.66, 1.75, 1.88], [6.97, 9.27, 8.97], [10.02, 3.19, 8.3], [5.37, 2.26, 0.44], [10.74, 1.73, 4.51], [7.02, 5.02, 7.73]], "O": [[6.58, 7.35, 7.59], [6.34, 1.26, 2.55], [3.32, 2.25, 8.25], [9.77, 0.21, 10.84], [7.56, 3.49, 3.07], [4.03, 5.84, 2.19], [5.23, 11.15, 4.61], [7.78, 2.93, 8.39], [3.52, 7.17, 4.23], [1.11, 5.95, 8.17], [10.1, 2.73, 10.93], [3.28, 1.56, 0.3], [5.52, 1.6, 9.34], [3.66, 4.4, 4.27], [1.08, 0.78, 10.37], [10.26, 4.6, 3.86], [1.92, 6.24, 0.27], [8.86, 1.56, 1.82], [0.2, 4.01, 1.69], [8.64, 7.7, 1.19], [10.93, 5.99, 5.86], [3.08, 5.14, 9.22], [10.17, 3.37, 6.12], [4.66, 0.17, 7.17], [3.48, 2.36, 5.78], [9.33, 5.37, 8.26], [7.6, 1.74, 10.68], [0.11, 9.8, 9.37], [1.33, 3.81, 10.6], [6.68, 5.7, 3.37], [10.58, 10.59, 5.08], [7.42, 0.25, 8.29], [8.35, 5.34, 5.54], [7.92, 6.37, 10.2], [10.43, 0.96, 8.33], [0.71, 0.1, 2.95], [3.57, 9.41, 5.61], [2.53, 10.24, 0.55], [8.45, 1.35, 4.41], [2.03, 7.32, 6.19], [3.39, 8.68, 2.03], [5.18, 3.96, 7.2], [1.39, 8.93, 4.15], [3.92, 1.92, 3.25], [6.72, 10.06, 11.09], [7.91, 5.16, 1.38], [3.47, 11.06, 9.4], [1.57, 2.76, 3.88], [10.77, 6.62, 2.17], [10.44, 9.08, 2.71], [5.73, 4.21, 1.67], [8.82, 7.27, 3.84], [10.27, 5.28, 10.75], [3.84, 4.33, 0.36], [8.97, 9.33, 8.06], [1.58, 5.65, 3.33], [2.51, 4.43, 7.04], [6.07, 7.06, 0.77], [10.19, 7.56, 9.69], [6.76, 9.52, 2.37], [4.28, 10.9, 2.08], [6.59, 7.41, 5.18], [6.09, 9.36, 6.42], [11.12, 8.17, 7.31]], "Si": [[4.25, 0.98, 8.49], [0.12, 5.22, 2.8], [4.87, 10.32, 5.95], [7.16, 1.62, 9.04], [3.16, 5.73, 3.55], [0.66, 6.82, 6.88], [10.33, 8.73, 8.59], [11.05, 4.01, 0.1], [9.93, 4.79, 5.45], [9.59, 7.72, 2.5], [7.81, 1.91, 3.08], [2.61, 0.35, 10.69], [9.44, 6.13, 9.64], [9.05, 1.53, 0.23], [0.16, 10.02, 3.79], [2.58, 8.27, 5.03], [7.64, 6.36, 4.48], [10.91, 0.18, 9.64], [3.09, 2.87, 4.33], [4.97, 0.66, 3.19], [7.55, 6.56, 0.62], [3.75, 3.34, 7.08], [2.52, 4.98, 10.73]]}}, "density": {"method": "The volume that VASP's r²SCAN+rVV10 gave after the learned potential's quench.", "known_error": "It was 4% from the measured density (root mean square) in 45 oxide glasses and dense films.", "g_per_cm3": 2.49}, "thermal_conductivity": {"method": "Calculated by the harmonic theory of Allen and Feldman, in r²SCAN+rVV10 without spin, by our plane-wave PAW DFT code. That relaxed the cell's atoms again at its volume, to 0.003 eV/Å, and found its force constants by perturbation theory, at 500 eV and Γ. They were interpolated to 4×4×4 wavevectors, with the long-ranged forces of the Born charges. A mode's diffusivity sums its couplings to the others by the heat flux, and we gave that sum's delta function a Gaussian's standard deviation of 1.4 meV, which is four spacings of the lower half of the modes. The modes have Bose–Einstein statistics, and the structure is frozen at every temperature. Anharmonicity, the long free paths of sound waves, any electrons' heat and a film's interfaces are left out.", "known_error": "It usually reads low, and it failed its check on films. For about 55 bulk oxide glasses at room temperature, it gave a median 0.8 of the measured value, and 0.65 to 1.1 for eight in ten. About a quarter of those were measured as diffusivities, which we multiplied by our own heat capacities. For 19 oxide and nitride films the median was 0.8 too, but that range was 0.5 to 1.6, and it predicted the changes between one laboratory's films no better than assuming none. In–Zn and In–Ga–Zn oxides read 0.45 to 0.75, and no oxide of Hf or Zr could be checked. Other temperatures are nearly unchecked, and the cold values can be much lower still, as Si₃N₄'s was at 100 K.", "cautions": ["Some of these results are doubtful; see the notes after them."], "at_300_k_w_per_m_k": 0.864, "along_x_y_and_z_at_300_k_w_per_m_k": [0.851, 0.95, 0.791], "by_temperature_w_per_m_k": {"100 K": 0.459, "150 K": 0.622, "200 K": 0.731, "250 K": 0.808, "300 K": 0.864, "400 K": 0.94, "500 K": 0.988, "600 K": 1.02}, "notes_on_the_results": {"cautions": ["In this cell, some interpolated modes away from Γ are imaginary, and are left out."]}}, "dielectric_response": {"method": "Perturbation theory in r²SCAN+rVV10 by our DFT code, on a shifted 2×2×2 mesh, with the ions' part from the harmonic modes at Γ. One soft mode can dominate that part in a cell.", "known_error": "These weren't themselves checked against measurements. In 356 oxide cells both constants were a median 2% above those of a method in VASP, whose static constant erred by about 25% against measured oxides. That one was 1.6 to 1.8 times too high for five of nine films with much La or Zr, and only 0.4 to 0.6 of the four highest measured constants, those of Nb₂O₅, SrTa₂O₆, LaLuO₃ and a bismuth borate.", "electronic_dielectric_constant": 2.42, "static_dielectric_constant": 7.32, "mean_born_charges_e": {"B": 2.13, "Ca": 2.36, "O": -1.69, "Si": 3.23}}, "notes_on_the_results": {"caution": ["In this cell, as last relaxed in r²SCAN+rVV10 by our DFT code, boron has only two neighbours within 2 Å at 1 of 6 sites. The learned potential's fast quench often leaves such atoms, which a real glass needn't have. In r²SCAN+rVV10, cells with them typically have a harmonic mode at 1,800 to 2,100 cm⁻¹, which cells without them lack."]}, "run_times": ["r²SCAN+rVV10 relaxation, perturbation theory with a field and Allen–Feldman sums in our DFT code (102 atoms): 551 s on 16 vCPUs (AMD EPYC)."]}